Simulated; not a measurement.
{"subject": "Diffusion of S in place of Al, with one Al vacancy, along the coincidence interface of Al-terminated θ-CuAl2(001) with Ti(0001)", "series": ["Vacancies, alone or with a guest, diffusing along the coincidence interface of Al-terminated θ-CuAl2(001) with Ti(0001), in which the moving element changes", "Diffusion of S in place of Al, with one Al vacancy, along interfaces of CuAl2 (θ phase), in which the liner or cap changes"], "method": "Plane-wave PAW r²SCAN, at a cutoff of 450 eV, with no spin–orbit coupling, zero-point energy, tunnelling or entropy. The periodic cell has 150 sites and one defect, 8.5 Å from its images. Its size is fixed, as are the atoms at its second interface, 12.4 Å away through the CuAl2 and 9.2 Å on the other side. The perfect crystal's cell has 96 sites, and meshes that are about as dense. A learned potential proposed the defect's forms and the hops between them, some of several atoms at once, from 4.5 Å into the CuAl2, where heights are negative, to 1.0 Å beyond the interface. The guest wasn't tried on the sites of the Ti or inside that, where it may lie lower. An optimiser of ours then relaxed on r²SCAN's forces the forms that might be lowest, and the forms and saddles of the lowest routes, aiming at 0.03 eV/Å, on 4 k-points and with a Gaussian smearing of 0.25 eV. Those runs had no spin. It passed by those of the host's hops that the potential, corrected by the case's DFT results, put about 0.3 eV or more under their route's top. For some lesser hop it found only a path that stays under the route's top, and no saddle. Hops in which atoms pass from site to site in a ring round the cell, or that take an antisite about half its width from the rest of the defect, were left out. Each relaxed hop was traced from end to end, in steps that move no atom by more than about 1 Å, so a short one may have no points but its ends and its top. No frequencies were calculated. Each energy is a single point on 26 k-points, with a search for lower electronic states, extrapolated from a smearing of 0.15 eV. There the program solves a few k-points and interpolates to the rest, and the search's trials take a coarser mesh. The other methods are such single points on r²SCAN's deciding structures, on 26 k-points, scaled to their own volume of CuAl2: PBEsol (360 eV, lengths × 1.0011) and RPBE (360 eV, lengths × 1.0199). Lengths, charges and moments are r²SCAN's. A route is a chain of hops that carries S on without end, at least partly along the named direction, and its migration barrier is its highest point over that defect's lowest form. A guest and its vacancy or extra atom travel together, within about half the cell's width, so routes on which they part are left out. Of the host's atoms only Al was sent from site to site, so forms and routes with antisites weren't sought, though any that turned up count. They could raise or lower the barrier. Each migration barrier counts from the lowest state in its own cell, so where the interface binds the mover it can have a higher one than the crystal and still carry more.", "known_errors": "In random cases without a gap, a second search, twice as hard and on another potential, changed the easiest direction's value by 0.03 eV on average (2% of the mean value), and by over 0.1 eV in 4 of 32, and the other direction's by 0.02 eV on average (1% of the mean value), and by over 0.1 eV in 3 of 32. In tests, mostly of metals' grain boundaries, a new search in a cell of about twice the area changed the easiest direction's value by 0.15 eV on average (8% of the mean value), and by over 0.1 eV in 7 of 12, and the other direction's by 0.13 eV on average (6% of the mean value), and by over 0.1 eV in 3 of 11. One ordered boundary or interface at 0 K isn't a real one, which is more disordered and has many routes. ", "lab_check": "This sort missed its lab check, of activation energies along wires' interfaces. Differences between liners or caps were off by 0.39 eV, or 128% of their measured size. Real liners and caps are often amorphous, and ours are crystals.", "clean_interface": {"method": "r²SCAN", "surface_cells_of_wire_and_partner": [3, 15], "angle_between_their_shortest_lattice_vectors_deg": 15.0, "wire_strain_percent": 0, "partner_principal_strains_percent": [0.1, -3.6], "wire_thickness_A": 12.4, "partner_thickness_A": 9.3, "wire_atoms_in_a_full_layer": 18, "wire_atoms_added_at_the_interface": 0, "wires_outer_layers": [{"atoms": 18, "spacing_from_the_partners_first_layer_A": 2.48}], "pairs_across_the_interface": {"Al-Ti": {"shortest_A": 2.63, "within_3.37_A": {"pairs_per_nm2": 43.5, "mean_A": 2.87}}, "Cu-Ti": {"shortest_A": 2.8, "within_3.5_A": {"pairs_per_nm2": 5.6, "mean_A": 2.9}}}, "work_of_separation_J_m2": 3.29, "parted_face": "The faces keep the interface's own arrangement or number of atoms, so they aren't both perfect.", "work_of_adhesion_against_a_perfect_face_J_m2": 3.26, "work_of_parting_one_layer_within_the_wire_J_m2": 2.17, "partner": "Every layer of it has distorted, by 0.51 to 0.76 Å.", "doubts": ["Some of these results are doubtful; see the notes after them."], "found_by": "learned potentials' searches over translations and the number of the wire's formula units, with the lowest forms relaxed in r²SCAN. The orientation and termination were chosen, and the interface was kept sharp.", "notes_on_the_results": {"doubts": ["It has an electronic state 0.10 eV a cell below the one in which it was relaxed."]}}, "doubts": ["Some of these results are doubtful; see the notes after them."], "in_the_perfect_crystal": [{"defect": "S in place of Al, with one Al vacancy", "searched": {"PET-MAD": {"starts": 122, "forms": 43, "paths": 248}, "r²SCAN": {"forms": 5, "paths": 3, "further_tops_looked_at": 3}}, "forms": [{"form": "A", "S": {"neighbours_A": {"Al": [2.36, 2.37, 2.41], "Cu": [2.44, 2.45]}, "next_atom_beyond_those_A": 3.29, "Voronoi_volume_A3": 17.3, "from_the_nearest_Al_site_A": 1.11, "Bader_charge_e": -1.53}, "emptiest_Al_site_before_it_was_emptied": {"neighbours_A": {"Cu": [2.56, 2.56, 2.56, 2.56], "Al": [2.7, 2.85, 2.85, 3.07, 3.07, 3.07, 3.07, 3.19, 3.19, 3.19, 3.19]}, "next_atom_beyond_those_A": 4.24, "Voronoi_volume_A3": 15.6}, "nearest_atom_to_that_site_now_A": 2.43, "S_to_that_A": 2.43, "over_the_lowest_form_eV": {"r²SCAN": 0.0}}, {"form": "B", "S": {"neighbours_A": {"Al": [2.31, 2.38, 2.68], "Cu": [2.33, 2.57]}, "next_atom_beyond_those_A": 3.09, "Voronoi_volume_A3": 18.2, "from_the_nearest_Al_site_A": 1.2, "Bader_charge_e": -1.41}, "emptiest_Al_site_before_it_was_emptied": {"neighbours_A": {"Cu": [2.56, 2.56, 2.56, 2.56], "Al": [2.7, 2.85, 2.85, 3.07, 3.07, 3.07, 3.07, 3.19, 3.19, 3.19, 3.19]}, "next_atom_beyond_those_A": 4.24, "Voronoi_volume_A3": 15.6}, "nearest_atom_to_that_site_now_A": 1.96, "S_to_that_A": 1.96, "over_the_lowest_form_eV": {"r²SCAN": 0.01}}, {"form": "C", "S": {"neighbours_A": {"Al": [2.28, 2.38, 2.43], "Cu": [2.39]}, "next_atom_beyond_those_A": 2.82, "Voronoi_volume_A3": 17.0, "from_the_nearest_Al_site_A": 1.17, "Bader_charge_e": -1.6}, "emptiest_Al_site_before_it_was_emptied": {"neighbours_A": {"Cu": [2.56, 2.56, 2.56, 2.56], "Al": [2.7, 2.85, 2.85, 3.07, 3.07, 3.07, 3.07, 3.19, 3.19, 3.19, 3.19]}, "next_atom_beyond_those_A": 4.24, "Voronoi_volume_A3": 15.6}, "nearest_atom_to_that_site_now_A": 2.58, "S_to_that_A": 2.87, "over_the_lowest_form_eV": {"r²SCAN": 0.35}}], "main_hops": [{"hop": 1, "between_forms": ["B", "C"], "atoms_that_move_A": [["Al", 2.85], ["S", 0.85]], "S_at_the_top": {"neighbours_A": {"Al": [2.35, 2.36, 2.42, 2.74], "Cu": [2.47, 2.72]}, "next_atom_beyond_those_A": 3.26, "Voronoi_volume_A3": 17.1, "Bader_charge_e": -1.6}, "top_over_its_two_ends_eV": {"r²SCAN": [0.89, 0.55]}, "top_over_the_lowest_form_eV": {"r²SCAN": 0.9}}], "lowest_route_in_any_direction": {"hops_in_a_repeat": 14, "repeat_A": 4.8, "highest_hop": 1, "migration_barrier_eV": {"r²SCAN": 0.9, "PBEsol": 0.86, "RPBE": 0.8}}}], "at_the_interface": [{"defect": "S in place of Al, with one Al vacancy", "searched": {"PET-MAD": {"starts": 698, "forms": 318, "paths": 361}, "r²SCAN": {"forms": 66, "paths": 43, "further_tops_looked_at": 22}}, "forms": [{"form": "A", "S": {"height_A": 0.61, "neighbours_A": {"Ti": [2.33, 2.34, 2.35, 2.36, 2.47]}, "next_atom_beyond_those_A": 2.93, "Voronoi_volume_A3": 15.8, "from_the_nearest_Al_site_A": 1.85, "moment_muB": 0.01}, "emptiest_Al_site_before_it_was_emptied": {"height_A": -1.15, "neighbours_A": {"Cu": [2.42, 2.73], "Al": [2.67, 2.78, 2.79, 2.86, 3.02, 3.13, 3.25], "Ti": [2.7, 2.87, 3.0, 3.23]}, "next_atom_beyond_those_A": 3.71, "Voronoi_volume_A3": 16.0}, "nearest_atom_to_that_site_now_A": 1.85, "S_to_that_A": 1.85, "host_atoms_well_off_their_sites": 2, "over_the_lowest_form_eV": {"r²SCAN": 0.0}}, {"form": "B", "S": {"height_A": -0.6, "neighbours_A": {"Ti": [2.31, 2.55, 2.57, 2.66], "Al": [2.51], "Cu": [2.53]}, "next_atom_beyond_those_A": 2.94, "Voronoi_volume_A3": 16.4, "from_the_nearest_Al_site_A": 1.31, "moment_muB": -0.01}, "emptiest_Al_site_before_it_was_emptied": {"height_A": -1.02, "neighbours_A": {"Cu": [2.46, 2.59], "Ti": [2.63, 2.74, 2.95], "Al": [2.71, 2.74, 2.76, 2.84, 2.86]}, "next_atom_beyond_those_A": 3.17, "Voronoi_volume_A3": 15.4}, "nearest_atom_to_that_site_now_A": 1.66, "S_to_that_A": 1.66, "host_atoms_well_off_their_sites": 1, "over_the_lowest_form_eV": {"r²SCAN": 0.08}}, {"form": "C", "S": {"height_A": -0.62, "neighbours_A": {"Ti": [2.38, 2.52, 2.52, 2.83], "Al": [2.43, 2.85], "Cu": [2.54, 2.71]}, "next_atom_beyond_those_A": 3.78, "Voronoi_volume_A3": 15.6, "from_the_nearest_Al_site_A": 1.91, "moment_muB": -0.0}, "emptiest_Al_site_before_it_was_emptied": {"height_A": -1.31, "neighbours_A": {"Cu": [2.56, 2.64], "Ti": [2.63, 2.88, 2.92], "Al": [2.71, 2.72, 2.76, 2.78, 2.97]}, "next_atom_beyond_those_A": 3.25, "Voronoi_volume_A3": 16.1}, "nearest_atom_to_that_site_now_A": 2.1, "S_to_that_A": 2.1, "host_atoms_well_off_their_sites": 2, "over_the_lowest_form_eV": {"r²SCAN": 0.12}}, {"form": "D", "S": {"height_A": -0.62, "neighbours_A": {"Ti": [2.34, 2.46, 2.55, 2.64], "Cu": [2.39, 3.05], "Al": [2.45, 2.89]}, "next_atom_beyond_those_A": 3.85, "Voronoi_volume_A3": 15.8, "from_the_nearest_Al_site_A": 1.55, "moment_muB": -0.01}, "emptiest_Al_site_before_it_was_emptied": {"height_A": -1.24, "neighbours_A": {"Cu": [2.6, 2.68], "Ti": [2.64, 2.89, 2.98, 3.23], "Al": [2.72, 2.72, 2.72, 2.77, 2.99]}, "next_atom_beyond_those_A": 3.28, "Voronoi_volume_A3": 16.1}, "nearest_atom_to_that_site_now_A": 2.4, "S_to_that_A": 2.44, "over_the_lowest_form_eV": {"r²SCAN": 0.24}}, {"form": "E", "S": {"height_A": -0.43, "neighbours_A": {"Ti": [2.31, 2.4, 2.56, 2.76], "Al": [2.44, 2.55]}, "next_atom_beyond_those_A": 3.14, "Voronoi_volume_A3": 15.7, "from_the_nearest_Al_site_A": 0.86, "moment_muB": 0.01}, "emptiest_Al_site_before_it_was_emptied": {"height_A": -1.13, "neighbours_A": {"Cu": [2.49, 2.53], "Al": [2.63, 2.85, 2.88, 2.89], "Ti": [2.72, 2.78, 3.04]}, "next_atom_beyond_those_A": 3.16, "Voronoi_volume_A3": 16.6}, "nearest_atom_to_that_site_now_A": 1.96, "S_to_that_A": 4.07, "over_the_lowest_form_eV": {"r²SCAN": 0.84}}], "main_hops": [{"hop": 1, "between_forms": ["E", "D"], "atoms_that_move_A": [["S", 2.65]], "S_at_the_top": {"height_A": -1.32, "neighbours_A": {"Cu": [2.31, 2.35], "Ti": [2.34, 2.67], "Al": [2.54]}, "next_atom_beyond_those_A": 2.93, "Voronoi_volume_A3": 16.0, "moment_muB": -0.04}, "top_over_its_two_ends_eV": {"r²SCAN": [0.93, 1.53]}, "top_over_the_lowest_form_eV": {"r²SCAN": 1.77}}], "lowest_route_along_[010]": {"hops_in_a_repeat": 28, "repeat_A": {"[010]": 6.0, "[-100]": 12.0}, "highest_hop": 1, "migration_barrier_eV": {"r²SCAN": 1.77, "PBEsol": 1.6, "RPBE": 1.66}}, "lowest_route_along_[-100]": {"hops_in_a_repeat": 28, "repeat_A": {"[010]": 6.0, "[-100]": 12.0}, "highest_hop": 1, "migration_barrier_eV": {"r²SCAN": 1.77, "PBEsol": 1.6, "RPBE": 1.66}}}], "result": {"in the perfect crystal": {"migration_barrier_eV": {"r²SCAN": 0.9, "PBEsol": 0.86, "RPBE": 0.8}}, "along [010]": {"migration_barrier_eV": {"r²SCAN": 1.77, "PBEsol": 1.6, "RPBE": 1.66}}, "along [-100]": {"migration_barrier_eV": {"r²SCAN": 1.77, "PBEsol": 1.6, "RPBE": 1.66}}, "segregation_energy_eV_negative_if_bound": {"r²SCAN": -1.56, "PBEsol": -1.62, "RPBE": -1.42}, "easiest_top_over_the_lowest_state_in_the_perfect_crystal_eV": {"r²SCAN": 0.21, "PBEsol": -0.02, "RPBE": 0.24}, "easiest_direction_less_the_perfect_crystal_eV": {"r²SCAN": 0.87, "PBEsol": 0.74, "RPBE": 0.86}, "agreement": "The methods agree on the sign. In r²SCAN, PBEsol and RPBE the migration barrier is higher along the interface. They span 0.13 eV, or 15% of the largest.", "with_the_segregation_energy_counted": {"about": "That difference plus the segregation energy is the change in the activation energy of the flux that this defect carries, while it's dilute and in equilibrium with the perfect crystal. A strongly bound one soon fills its sites, and then gains less. Another defect may carry more.", "easiest_direction_less_the_perfect_crystal_eV": {"r²SCAN": -0.69, "PBEsol": -0.88, "RPBE": -0.56}, "agreement": "The methods agree on the sign. In r²SCAN, PBEsol and RPBE that flux has a lower activation energy along the interface. They span 0.32 eV, or 36% of the largest."}, "log10_rates": {"about": "The common logarithm of (kT/h) exp(−E/kT), per second, with that migration barrier as E. The prefactor is assumed, and entropies and correlation are left out, so it may be off by a few powers of ten. It's for a defect that is already there.", "at_100_C": {"easiest direction": {"r²SCAN": -11.0, "PBEsol": -8.7, "RPBE": -9.5, "spread": 2.3}, "perfect crystal": {"r²SCAN": 0.7, "PBEsol": 1.3, "RPBE": 2.1, "spread": 1.4}}, "at_400_C": {"easiest direction": {"r²SCAN": -0.1, "PBEsol": 1.2, "RPBE": 0.7, "spread": 1.3}, "perfect crystal": {"r²SCAN": 6.4, "PBEsol": 6.7, "RPBE": 7.2, "spread": 0.8}}}}, "structures": {"of": "S in place of Al, with one Al vacancy, at the interface, relaxed in r²SCAN", "cell_A": [[6.0007, 6.0007, 0.0], [-12.0015, 6.0007, 0.0], [-1.7239, -0.3663, 21.6312]], "interface_at_z_A": 10.82, "symbols": "Cu Cu Cu Cu Cu Cu Ti Ti Ti Ti Ti Ti Ti Ti Ti Ti Ti Ti Ti Ti Ti Al Al Al Al Al Al Al Al Al Al Al Al Cu Cu Cu Cu Cu Cu Cu Cu Cu Cu Cu Cu Cu Cu Cu Cu Cu Cu Cu Cu Cu Cu Cu Cu Ti Ti Ti Ti Ti Ti Ti Ti Ti Ti Ti Ti Ti Ti Ti Ti Ti Ti Ti Ti Ti Ti Ti Ti Ti Ti Ti Ti Ti Ti Ti Ti Ti Ti Ti Ti Ti Ti Ti Ti Ti Ti Ti Ti Ti Al Al Al Al Al Al Al Al Al Al Al Al Al Al Al Al Al Al Al Al Al Al Al Al Al Al Al Al Al Al Al Al Al Al Al Al Al Al Al Al Al Al Al Al Al Al S", "lowest_form_A": [[-4.83, 5.66, 0.28], [-3.94, 8.69, 21.19], [-8.02, 9.75, 20.71], [-11.01, 6.67, 20.82], [-2.58, 4.21, 20.7], [0.56, 7.34, 20.68], [3.6, 5.19, 18.62], [-7.49, 8.6, 18.37], [0.92, 6.16, 18.39], [1.77, 3.11, 19.14], [-9.32, 6.45, 18.86], [-2.06, 6.85, 19.25], [-0.96, 4.06, 18.81], [-0.3, 1.35, 18.57], [-5.5, 10.45, 19.29], [-4.8, 7.58, 18.87], [-3.84, 4.97, 18.5], [-3.01, 1.9, 19.3], [-6.55, 5.34, 19.23], [-6.14, 2.64, 18.61], [-8.75, 3.72, 18.66], [-6.83, 7.6, 20.86], [-7.43, 2.85, 21.2], [-4.1, 6.19, 21.25], [-4.16, 10.4, 0.41], [-1.38, 0.16, 21.08], [-7.83, 8.62, 0.28], [-9.13, 5.1, 21.09], [-0.52, 2.74, 21.1], [-0.83, 5.59, 21.53], [-1.54, 2.36, 0.47], [1.98, 5.35, 20.95], [-4.91, 3.7, 20.84], [-3.82, 7.82, 1.3], [-6.72, 4.54, 1.5], [-10.0, 7.8, 1.42], [-6.85, 10.86, 1.32], [2.05, 7.77, 1.38], [-0.97, 4.83, 1.39], [-6.93, 4.82, 3.88], [-3.95, 7.85, 3.77], [-6.85, 10.76, 3.76], [-9.87, 7.77, 3.82], [-0.93, 4.8, 3.77], [-3.88, 1.79, 3.78], [-3.97, 7.85, 6.2], [-6.92, 4.81, 6.31], [-9.91, 7.82, 6.25], [-6.84, 10.78, 6.22], [-3.89, 1.8, 6.14], [-0.94, 4.84, 6.14], [-7.04, 4.62, 8.87], [-3.94, 7.98, 8.74], [-6.7, 10.78, 8.79], [-10.04, 7.93, 8.74], [-1.06, 5.1, 8.52], [-3.74, 1.78, 8.52], [-3.23, 1.36, 11.32], [-8.2, 9.07, 12.5], [0.08, 7.57, 12.14], [1.28, 4.84, 12.04], [-10.38, 7.92, 11.49], [-3.23, 7.9, 11.54], [-1.39, 5.55, 11.33], [-0.89, 2.55, 12.09], [-6.18, 11.6, 11.6], [-5.67, 8.84, 11.42], [-5.08, 6.04, 12.2], [-3.46, 3.99, 12.07], [-8.15, 6.51, 11.17], [-7.2, 4.06, 11.6], [-9.76, 4.62, 12.46], [3.73, 5.64, 13.84], [-7.17, 8.24, 14.74], [1.14, 6.08, 14.45], [1.5, 3.29, 14.14], [-9.45, 6.85, 13.99], [-2.06, 6.99, 13.92], [-0.97, 4.52, 14.0], [-0.08, 1.1, 14.4], [-5.82, 10.45, 14.14], [-4.57, 8.08, 14.05], [-3.61, 4.95, 14.62], [-3.14, 2.25, 14.09], [-7.02, 5.76, 13.96], [-5.61, 3.45, 14.02], [-8.34, 3.52, 14.45], [-3.02, 0.6, 16.47], [-8.67, 9.93, 16.14], [-0.3, 7.57, 16.05], [0.74, 4.22, 16.64], [-10.23, 7.71, 16.6], [-2.92, 7.82, 16.69], [-1.75, 5.39, 16.6], [-1.42, 2.73, 16.31], [-12.52, 5.41, 16.67], [-5.38, 8.99, 16.67], [-5.15, 6.34, 16.3], [-4.13, 3.02, 16.67], [-7.75, 6.52, 16.67], [-6.64, 4.15, 16.56], [-9.9, 5.07, 16.21], [-2.82, 9.76, 2.61], [-4.9, 5.81, 2.73], [0.04, 8.63, 2.73], [-7.89, 6.69, 2.38], [3.07, 3.83, 2.61], [-10.8, 5.72, 2.69], [-5.97, 8.71, 2.47], [4.13, 6.77, 2.64], [-2.98, 3.83, 2.57], [1.11, 5.74, 2.64], [0.07, 2.78, 2.67], [-1.94, 6.81, 2.58], [-6.01, 6.89, 5.02], [-1.87, 8.76, 5.0], [-3.02, 5.78, 4.92], [-4.84, 9.87, 4.99], [0.06, 0.82, 5.01], [-7.88, 8.78, 5.02], [-8.91, 5.8, 5.08], [1.16, 3.87, 4.99], [0.04, 6.87, 4.96], [-1.84, 2.74, 4.95], [3.08, 5.71, 4.97], [-4.88, 3.86, 5.01], [-2.99, 9.86, 7.29], [-4.93, 5.83, 7.33], [-5.89, 2.78, 7.39], [-8.06, 6.69, 7.75], [3.15, 3.84, 7.42], [-10.89, 5.84, 7.45], [-6.03, 8.7, 7.42], [-1.87, 0.73, 7.3], [-3.02, 3.93, 7.24], [1.22, 5.71, 7.24], [-0.02, 2.8, 7.26], [-1.91, 6.95, 7.16], [-5.97, 6.77, 9.64], [-1.44, 8.0, 9.58], [-3.45, 5.69, 9.62], [-0.44, 1.23, 9.52], [-7.95, 8.82, 9.74], [-9.74, 4.34, 9.86], [0.53, 3.73, 9.77], [0.74, 6.4, 9.79], [-2.19, 3.31, 9.77], [-5.03, 3.31, 10.0], [3.52, 5.16, 11.42]], "top_of_the_easiest_route_A": [[-4.83, 5.66, 0.28], [-3.94, 8.69, 21.19], [-8.02, 9.75, 20.71], [-11.01, 6.67, 20.82], [-2.58, 4.21, 20.7], [0.56, 7.34, 20.68], [3.6, 5.19, 18.62], [-7.49, 8.6, 18.37], [0.92, 6.16, 18.39], [1.77, 3.11, 19.14], [-9.32, 6.45, 18.86], [-2.06, 6.85, 19.25], [-0.96, 4.06, 18.81], [-0.3, 1.35, 18.57], [-5.5, 10.45, 19.29], [-4.8, 7.58, 18.87], [-3.84, 4.97, 18.5], [-3.01, 1.9, 19.3], [-6.55, 5.34, 19.23], [-6.14, 2.64, 18.61], [-8.75, 3.72, 18.66], [-6.83, 7.6, 20.86], [-7.43, 2.85, 21.2], [-4.1, 6.19, 21.25], [-4.16, 10.4, 0.41], [-1.38, 0.16, 21.08], [-7.83, 8.62, 0.28], [-9.13, 5.1, 21.09], [-0.52, 2.74, 21.1], [-0.83, 5.59, 21.53], [-1.54, 2.36, 0.47], [1.98, 5.35, 20.95], [-4.91, 3.7, 20.84], [-3.84, 7.81, 1.33], [-6.75, 4.51, 1.49], [-10.03, 7.77, 1.39], [-6.89, 10.84, 1.32], [2.04, 7.73, 1.38], [-1.05, 4.83, 1.38], [-6.96, 4.77, 3.85], [-3.99, 7.83, 3.82], [-6.92, 10.72, 3.76], [-9.94, 7.76, 3.77], [-1.0, 4.76, 3.77], [-3.92, 1.75, 3.77], [-3.99, 7.85, 6.3], [-6.97, 4.76, 6.23], [-10.0, 7.79, 6.17], [-6.94, 10.74, 6.22], [-3.94, 1.73, 6.14], [-1.04, 4.8, 6.15], [-6.93, 4.74, 8.65], [-4.07, 7.84, 8.85], [-6.94, 10.81, 8.8], [-10.1, 7.88, 8.6], [-1.17, 4.95, 8.56], [-3.9, 1.62, 8.54], [-3.44, 1.3, 11.45], [-8.34, 9.67, 12.35], [-0.03, 7.47, 12.26], [1.24, 4.95, 11.98], [-10.39, 7.77, 11.53], [-2.94, 8.26, 11.57], [-1.55, 5.41, 11.46], [-0.99, 2.52, 12.1], [-6.86, 11.76, 11.64], [-5.7, 9.14, 11.27], [-4.83, 6.22, 12.12], [-3.61, 3.92, 12.05], [-7.65, 7.09, 11.92], [-7.04, 4.42, 11.44], [-9.67, 4.97, 12.29], [3.81, 5.76, 14.04], [-7.16, 8.35, 14.53], [1.18, 6.04, 14.45], [1.53, 3.32, 14.1], [-9.33, 6.89, 14.12], [-2.13, 6.97, 13.98], [-0.95, 4.51, 14.02], [0.01, 1.2, 14.44], [-5.76, 10.58, 13.99], [-4.58, 8.17, 13.94], [-3.59, 4.89, 14.64], [-3.19, 2.24, 14.13], [-6.8, 5.75, 14.1], [-5.63, 3.4, 14.01], [-8.33, 3.59, 14.26], [-3.02, 0.61, 16.53], [-8.66, 9.93, 16.12], [-0.29, 7.57, 16.03], [0.74, 4.21, 16.63], [-10.2, 7.71, 16.64], [-2.9, 7.88, 16.67], [-1.74, 5.42, 16.63], [-1.44, 2.74, 16.31], [-12.5, 5.42, 16.66], [-5.39, 9.0, 16.6], [-5.07, 6.37, 16.33], [-4.15, 3.02, 16.69], [-7.71, 6.58, 16.65], [-6.65, 4.17, 16.55], [-9.85, 5.06, 16.18], [-2.86, 9.73, 2.63], [-4.93, 5.8, 2.74], [0.01, 8.59, 2.71], [-7.92, 6.67, 2.38], [3.0, 3.82, 2.58], [-10.85, 5.7, 2.68], [-6.0, 8.68, 2.5], [4.11, 6.76, 2.64], [-3.04, 3.8, 2.58], [1.04, 5.72, 2.65], [0.03, 2.78, 2.63], [-1.99, 6.79, 2.62], [-6.04, 6.87, 5.04], [-1.93, 8.72, 5.09], [-3.06, 5.78, 4.99], [-4.93, 9.82, 5.03], [-0.0, 0.78, 4.98], [-7.92, 8.73, 4.97], [-8.99, 5.76, 5.0], [1.07, 3.84, 4.97], [-0.02, 6.82, 4.96], [-1.9, 2.71, 4.95], [3.02, 5.68, 4.96], [-4.9, 3.82, 4.98], [-3.08, 9.93, 7.39], [-4.99, 5.81, 7.34], [-5.93, 2.7, 7.33], [-7.96, 6.85, 7.38], [3.04, 3.79, 7.34], [-10.97, 5.78, 7.44], [-6.0, 8.81, 7.61], [-1.92, 0.74, 7.32], [-3.12, 3.84, 7.27], [1.05, 5.66, 7.28], [-0.12, 2.78, 7.28], [-1.97, 6.9, 7.38], [-6.14, 6.79, 9.7], [-3.51, 5.54, 9.59], [-0.33, 1.15, 9.52], [-8.08, 8.71, 9.75], [-9.16, 5.86, 9.76], [0.53, 3.68, 9.81], [0.34, 6.48, 9.8], [-2.28, 3.12, 9.77], [2.83, 5.3, 9.65], [-5.09, 3.22, 9.93], [-2.08, 8.92, 9.5]]}, "notes_on_the_results": {"doubts": ["For S in place of Al, with one Al vacancy, at the interface: in this narrow cell it can travel through its periodic image, by a closed row of displaced atoms or by leaving a part of itself behind, which is no lone defect's route. Such forms, and the hops whose proposed paths do so, were set aside. ", "For S in place of Al, with one Al vacancy, at the interface: the host can rebuild around it into a structure that is 2.57 eV lower in r²SCAN, at the relaxations' settings. That was set aside, so its forms here are only metastable, and a route through rebuilt ones might have a lower top.", "For S in place of Al, with one Al vacancy, at the interface: in r²SCAN, the cell without the defect is magnetic, which may be an artefact.", "For S in place of Al, with one Al vacancy, at the interface: it probably lies lower just beyond the searched zone, so it may not stay at the interface.", "For S in place of Al, with one Al vacancy, at the interface: the final single point at its lowest form is magnetic, which lowers it by 0.13 eV in r²SCAN, and it wasn't relaxed in that state.", "For S in place of Al, with one Al vacancy, at the interface: the final single point at its highest point along [010] is magnetic, which lowers it by 0.17 eV in r²SCAN, and it wasn't relaxed in that state.", "For S in place of Al, with one Al vacancy, at the interface: the final single point at its highest point along [-100] is magnetic, which lowers it by 0.17 eV in r²SCAN, and it wasn't relaxed in that state.", "At the interface a lone Al vacancy's lowest form has antisites in r²SCAN. Those weren't sought systematically beside the guest, so the pair may be only metastable, and its values don't compare with that vacancy's."]}, "run_times": ["search for forms and paths on the learned potential PET-MAD, 5 runs (149 atoms): 23 to 7,638 s each on 16 vCPUs (AMD EPYC, AMD EPYC 9755, Intel Xeon 6975P-C).", "r²SCAN relaxations of forms, paths and saddles in the DFT code, 36 runs (149 atoms): 9 to 326 s each on one H100.", "force constants on the learned potential PET-MAD, from which DFT's optimiser starts, 26 runs (149 atoms): 40 to 438 s each on 8 vCPUs (AMD EPYC, AMD EPYC 9755, Intel Xeon).", "search for forms and paths on the learned potential PET-MAD, 31 runs (95 to 149 atoms): 3 to 1,935 s each on 8 vCPUs (AMD EPYC, AMD EPYC 9755, Intel Xeon).", "r²SCAN single point, with a search for lower electronic states, in the DFT code, 6 runs (149 atoms): 156 to 201 s each on one H100.", "PBEsol stresses of the perfect crystal, for its lattice, in the DFT code (6 atoms): 51 s on 16 vCPUs (AMD EPYC).", "PBEsol single point, with a search for lower electronic states, in the DFT code, 2 runs (149 atoms): 28 to 36 s each on one H100.", "RPBE stresses of the perfect crystal, for its lattice, in the DFT code (6 atoms): 49 s on 16 vCPUs (AMD EPYC).", "RPBE single point, with a search for lower electronic states, in the DFT code, 2 runs (149 atoms): 27 to 32 s each on one H100.", "r²SCAN single point, with a search for lower electronic states, in the DFT code (150 atoms): 186 s on one H200.", "PBEsol single point, with a search for lower electronic states, in the DFT code (150 atoms): 24 s on one H200.", "RPBE single point, with a search for lower electronic states, in the DFT code (150 atoms): 48 s on one H200.", "r²SCAN relaxations of forms, paths and saddles in the DFT code, 7 runs (95 atoms): 301 to 594 s each on 8 vCPUs (AMD EPYC, Intel Xeon).", "r²SCAN single point, with a search for lower electronic states, in the DFT code, 5 runs (95 to 96 atoms): 247 to 838 s each on 8 vCPUs (AMD EPYC, AMD EPYC 9755, Intel Xeon).", "PBEsol single point, with a search for lower electronic states, in the DFT code, 4 runs (95 to 96 atoms): 120 to 227 s each on 8 vCPUs (AMD EPYC, AMD EPYC 9755).", "RPBE single point, with a search for lower electronic states, in the DFT code, 4 runs (95 to 96 atoms): 129 to 284 s each on 8 vCPUs (AMD EPYC, Intel Xeon)."]}